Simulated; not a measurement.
{"formula": "Cu2Al3", "space_group": "R-3m", "property": "orbital make-up of the electronic states", "method": {"name": "r²SCAN, with Löwdin's projections of the states", "program": "our DFT code", "known_error": "In our tests on 61 crystals, our DFT code and VASP agreed within 0.05 eV on a centre and 1 point on a share nine times in ten, but another choice of orbitals often changes a share by 10 to 60% of itself, and typically moves a centre by 0.1 eV, or by 0.3 for an early metal's d and 0.7 for a metal's p."}, "notes": ["Our DFT code projects the states on free atoms' orbitals, made orthogonal by Löwdin's method, and our own script averages over energy, so counts and shares are approximate.", "A shell's centre is the mean energy of the middle 80% of its filled states, over all its element's atoms, and its marks are the means around their 10% and 90% points. Its count includes its share of the bonds, so a formally empty shell has one too.", "Energies are from the Fermi level, and states are counted down to −12 eV, or −17 for Al 3p. A shell may have gaps between its marks, so its centre is a mean and needn't be a level. Weight in a distant band can pull a mark far out, and the centre too.", "Densities of states are of both spins, and are converged to about 5%, except beside narrow peaks and in dips. Those at the Fermi level are averaged over about 0.1 eV, so beside a steep edge they take in its tail."], "caution": "Some of these results are doubtful; see the notes after them.", "structure": {"cell": {"a": 2.796, "c": 30.788}, "sites": [["Cu", "6c", 0, 0, 0.3987], ["Al", "3a", 0, 0, 0], ["Al", "6c", 0, 0, 0.2036]], "relaxed_in": "r²SCAN", "starting_structure": "a calculated one from the Alexandria database"}, "values": {"filled_shells": {"Cu 3d": {"electrons_per_atom": 9.7, "centre_eV": -3.87, "lower_mark_eV": -4.9, "upper_mark_eV": -2.8}, "Al 3p": {"electrons_per_atom": 2.4, "centre_eV": -4.46, "lower_mark_eV": -8.8, "upper_mark_eV": -0.9}}, "states_at_the_fermi_level_per_eV_per_atom": 0.3, "mean_states_per_eV_per_atom_in_ranges_from_the_fermi_level": {"−1.5 to 0 eV": 0.3, "−0.3 to 0 eV": 0.24, "0 to 0.3 eV": 0.36, "0 to 1.5 eV": 0.3}, "shares_at_the_fermi_level_percent": {"Al 3p": 44, "Cu 3d": 13, "the rest": 43}, "states_at_the_fermi_level_per_eV_per_atom_of_its_element": {"Cu 3d": 0.099, "Al 3p": 0.22}}, "ground_state": {"method": "r²SCAN", "program": "our DFT code", "energy_above_hull_meV_per_atom": 122, "magnetic_order": "none"}, "notes_on_the_results": {"notes": ["Within 1.5 eV of the Fermi level the density of states, per eV and atom and averaged over about 0.1 eV, is highest (0.37) at −1.10 eV. Within 1.5 eV of the Fermi level it is lowest (0.22) at −0.30 eV.", "The rest of the states lies in shells that aren't named, such as most elements' outer s, or in no orbital, as between the atoms. At the Fermi level it is so large that the named shells are a poor description. Most metals' empty p shells aren't projected on, so their neighbours' counts and shares take in part of that weight.", "The remaining notes are on the crystal's structure and ground state.", "Another structure of this formula, one from the Materials Project in space group P-3m1, lies 92 meV per atom below the crystal."]}, "run_times": {"this_property": ["Our DFT code, r²SCAN single point with density of states (5 atoms, 15×15×15 k-mesh, 27×27×27 k-mesh for the density of states): 38 s on 16 vCPUs (Intel Xeon)."]}}